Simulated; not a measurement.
{"formula": "Fr2Cu3CoF12", "space_group": "C2/m", "property": "band gap", "method": {"name": "HSE06, without phonons or spin–orbit coupling", "program": "dft", "known_error": "In our tests HSE06 and r²SCAN disagreed on which magnets are half-metals, as on Co₂MnSi and Co₂FeSi, and we have no test of one spin's gap against measurement."}, "notes": ["HSE06 exaggerates a metal's splitting of the spins, and can make a half-metal of one that really has no such gap, or no moments.", "The calculation keeps the crystal's symmetry, so it could miss a gap that needs orbitals or charges to order, or atoms to pair.", "The remaining notes are on the crystal's structure and ground state.", "Nearly all the compounds of Fr from which the hull is built are copies of like elements' compounds, so a missing competing phase is likelier than usual.", "r²SCAN+U can choose the wrong magnetic order, or give one to a crystal that really has none.", "With a U, an order of the d orbitals can distort a crystal far more than it really does."], "caution": "The crystal's structure or ground state is in some doubt; see the notes after the results.", "structure": {"cell": {"a": 12.412, "b": 7.353, "c": 7.345, "beta": 125.25}, "sites": [["Fr", "4i", 0.3806, 0, 0.6335], ["Cu", "2a", 0, 0, 0], ["Cu", "4e", 0.25, 0.25, 0], ["Co", "2c", 0, 0, 0.5], ["F", "4i", 0.0763, 0, 0.3476], ["F", "4i", 0.3172, 0, 0.056], ["F", "8j", 0.1231, 0.1954, 0.6915], ["F", "8j", 0.125, 0.1858, 0.0667]], "relaxed_in": "r²SCAN+U (U = 2.3 eV on Co)", "starting_structure": "a guess, made by putting other elements into another crystal's structure, with its cell estimated from like compounds, by learned potentials and a fit to DFT's volumes"}, "values": {"band_gap_eV": 0.0, "gap_of_one_spin_eV": 2.76, "sizes_of_the_largest_moments_within_atomic_spheres_μB": {"Co": 3.14, "Cu": 1.08, "F": 0.15}}, "ground_state": {"method": "r²SCAN+U", "program": "dft", "energy_above_hull_meV_per_atom": 0, "band_gap_eV": 0.0, "band_gap_with_spin_orbit_eV": 0.0, "magnetic_order": "ferrimagnetic"}, "notes_on_the_results": {"notes": ["The bands touch, cross or nearly do, so any gap is under 0.05 eV.", "The band edges aren't followed once the gap has closed, so how far the bands overlap or have crossed is unknown.", "It is a half-metal in HSE06: the minority spin has a gap of 2.76 eV, with the Fermi level about 1.2 eV above the gap's lower edge.", "In r²SCAN+U it is a half-metal too.", "The remaining notes are on the crystal's structure and ground state.", "The crystal's relaxation began in space group R-3m with 18 atoms in the primitive cell, and didn't keep that symmetry.", "The crystal comes out as a metal with its U, which suits insulators: a U favours moments, and an order of charges or orbitals that would open a gap can be missed."]}, "run_times": {"this_property": ["HSE06 single point with band energies, 2 runs (18 atoms, 3×3×3 k-mesh, bands at 11 k-points, spin-polarised): 35 to 36 s each on 32 vCPUs (AMD EPYC).", "PBEsol+U single point, 2 runs (18 atoms, 12 k-points, spin-polarised): 51 s each on 4 vCPUs (Intel Xeon).", "PBEsol+U search for the lowest filling of the orbitals (18 atoms, 12 k-points, spin-polarised, light settings): 1.7 min on 4 vCPUs (Intel Xeon).", "Together these used 52 vCPU-minutes."]}}